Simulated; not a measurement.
{"formula": "Sc3CoBi", "space_group": "P2_1/m", "property": "magnetic ground state among collinear orders", "method": {"name": "r²SCAN", "program": "dft", "known_error": "On metals of V to Ni other than oxides and halides in our tests, it told rightly whether a magnet has a net moment or is an antiferromagnet in 82 of 96, made strong magnets' net moments 14% too large on average, and gave moments to 13 of 22 that have no magnetic order. Its competing phases and elements may have used any of our builds. Put on one zero, their energies agreed within 0.13 meV per atom in nine of ten, but about one magnetic run in fifty ended in another state."}, "notes": ["The moments are spins alone, and a site's is that within a sphere whose radius is about 0.4 of its atom's shortest bond.", "A label such as Sc1 counts that element's sites, in the structure's order.", "The values with spin–orbit coupling rest on a further run, with no atom moved and the spins started along c. All the others leave it out.", "r²SCAN puts the magnetic metals Cr, Fe and Co too low in energy beside many of their compounds, so one that has been made can seem unstable, most of all where that element is among its competing phases.", "Plain r²SCAN's moments in the antiferromagnetic metals that we tested were about right where the measured ones are large, but 1 to 2 μB too high where those are about 2 μB or less. Plain r²SCAN also gives moments, small or large, to many metals that have no magnetic order."], "caution": "Some of these results are doubtful; see the notes after them.", "structure": {"cell": {"a": 7.478, "b": 4.121, "c": 7.799, "beta": 115.08}, "sites": [["Sc", "2e", 0.0325, 0.25, 0.2442], ["Sc", "2e", 0.3268, 0.25, 0.9119], ["Sc", "2e", 0.6868, 0.25, 0.406], ["Co", "2e", 0.0677, 0.25, 0.5899], ["Bi", "2e", 0.6778, 0.25, 0.8011]], "relaxed_in": "r²SCAN", "starting_structure": "a calculated one from the Alexandria database"}, "values": {"magnetic_order": "antiferromagnetic", "kind_of_order_is_decided_in_this_method": true, "net_moment_μB_per_formula_unit": 0.0, "site_moments_μB": {"Sc1": [0.1, -0.1], "Sc2": [0.03, -0.03], "Co": [0.31, -0.31]}, "with_spin_orbit": {"sizes_of_spin_moments_μB": {"Co": 0.29}}, "without_it_on_the_same_k_points": {"sizes_of_spin_moments_μB": {"Co": 0.3}}, "list_of_orders": [{"order": "the ground state's order (spins opposed in none of the Co–Co pairs at 7.19 Å and all at 7.20 Å)", "energy_meV_per_magnetic_atom": -5.4}, {"order": "spins opposed in all of the Co–Co pairs at 7.19 Å and all at 7.20 Å", "energy_meV_per_magnetic_atom": -2.5}, {"order": "no moments", "energy_meV_per_magnetic_atom": -0.2}, {"order": "parallel spins (no moment on Co)", "energy_meV_per_magnetic_atom": 0}]}, "ground_state": {"method": "r²SCAN", "program": "dft", "energy_above_hull_meV_per_atom": 78}, "notes_on_the_results": {"notes": ["By their coarse meshes of k-points, the list's energies can be several meV off.", "Spins are parallel out to 7.19 Å, and opposed in all of the Co–Co pairs at 7.20 Å and in all at 7.47 Å. The spins form (102) layers 1.4 Å apart, two up and two down. DFT often gives a metal weak moments that the real one lacks, so this one's may not be real.", "This is the lowest state found from 11 collinear starts. The list's distances and energies, per Co, are from rougher runs with fewer k-points, on the structure relaxed from parallel spins. With the full k-points, and relaxed only where that promised a gain, this state lies 4.6 meV per Co below parallel spins. Relaxing this order promised next to no gain, so its structure is the one to which the parallel start relaxed."]}}